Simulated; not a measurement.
{"formula": "TaV2Se2S4", "space_group": "P3m1", "property": "relaxed structure and formation energy", "method": {"name": "r²SCAN+rVV10", "program": "dft", "known_error": "On layered crystals in our tests, it missed measured formation enthalpies by 0.08 eV per atom and volumes by 1.9% on average. Its competing phases and elements may have used any of our builds. Put on one zero, their energies agreed within 0.13 meV per atom in nine of ten, but about one magnetic run in fifty ended in another state."}, "notes": ["A learned potential took the relaxation's first steps, and DFT finished it. No distortion of lower symmetry was looked for, except any that an order of spins or orbitals brings, so the crystal may be unstable against one.", "The values with spin–orbit coupling rest on a further run, with no atom moved and the spins started along c. All the others leave it out.", "The hull is built from a list of measured and predicted phases of these elements, in the same method. Most of those were relaxed by a learned potential and then loosely by DFT, which in a few left the potential's cell as it was.", "In our tests the cohesive energies of 22 transition metals missed by 0.4 eV per atom on average, and a compound carries its elements' errors in proportion.", "The states at the Fermi level are averaged over about 0.1 eV.", "A label such as V1 counts that element's sites, in the structure's order.", "The formation energy is relative to bcc Ta, bcc V, trigonal Se and orthorhombic S₈.", "Our list of phases has no other structure of this formula, so none was compared.", "Without a U, r²SCAN+rVV10 can turn an insulating sulfide or selenide with moments into a metal, as r²SCAN did GaV₄S₈ in our tests, though most such metals had no gap in HSE06 either.", "r²SCAN+rVV10 can give a metal moments that are too large, or that the real one lacks, and can choose the wrong order."], "caution": "Some of these results are doubtful; see the notes after them.", "values": {"formation_energy_eV_per_atom": -0.96, "energy_above_hull_meV_per_atom": 114, "cohesive_energy_eV_per_atom": 4.95, "band_gap_eV": 0.0, "states_at_fermi_level_per_eV_per_atom": 0.2, "unenhanced_sommerfeld_coefficient_mJ_per_K2_per_mol_of_atoms": 0.47, "density_g_per_cm3": 5.29, "volume_Å3_per_atom": 19.83, "magnetic_order": "ferrimagnetic", "kind_of_order_is_decided_in_this_method": false, "net_moment_μB_per_formula_unit": 0.77, "formation_energy_with_spin_orbit_eV_per_atom": -0.96, "band_gap_with_spin_orbit_eV": 0.0, "states_at_fermi_level_with_spin_orbit_per_eV_per_atom": 0.26, "dimensions_of_bonding": 2, "is_polar": true, "nearest_neighbours_Å": {"V–S": 2.39, "Ta–Se": 2.56}, "neighbours": {"Ta": "6 Se at 2.56 Å and 6 Ta at 3.29 Å [TaSe₆ trigonal prism]", "V1 and V2": "6 S at 2.39 Å and 6 V at 3.29 Å [VS₆ trigonal prism]", "Se1 and Se2": "3 Ta at 2.56 Å", "S1, S2, S3 and S4": "3 V at 2.39 Å"}, "lowest_mixture_of_other_formulas": [{"formula": "V3S4", "space_group": "C2/m", "share_of_atoms": 0.467, "formation_energy_eV_per_atom": -1.323, "structure_is_from": "the Materials Project"}, {"formula": "Ta4VS8", "space_group": "P6_3/mmc", "share_of_atoms": 0.289, "formation_energy_eV_per_atom": -1.348, "structure_is_by_analogy": true}, {"formula": "Se", "share_of_atoms": 0.156}, {"formula": "TaSe3", "space_group": "P2_1/m", "share_of_atoms": 0.089, "formation_energy_eV_per_atom": -0.762, "structure_is_from": "the Materials Project"}], "energy_above_that_mixture_meV_per_atom": 114}, "structure": {"cell": {"a": 3.285, "c": 19.097}, "sites": [["Ta", "1a", 0, 0, 0], ["V", "1a", 0, 0, 0.3573], ["V", "1b", "1/3", "2/3", 0.6709], ["Se", "1b", "1/3", "2/3", 0.0903], ["Se", "1b", "1/3", "2/3", 0.9098], ["S", "1a", 0, 0, 0.5948], ["S", "1a", 0, 0, 0.7471], ["S", "1b", "1/3", "2/3", 0.2811], ["S", "1b", "1/3", "2/3", 0.4335]], "relaxed_in": "r²SCAN+rVV10", "before_relaxation": {"source": "a calculated one from the Alexandria database", "space_group": "P3m1", "cell": {"a": 3.291, "c": 20.332}, "sites": [["Ta", "1a", 0, 0, 0], ["V", "1a", 0, 0, 0.3556], ["V", "1b", "1/3", "2/3", 0.6712], ["Se", "1b", "1/3", "2/3", 0.086], ["Se", "1b", "1/3", "2/3", 0.9142], ["S", "1a", 0, 0, 0.5995], ["S", "1a", 0, 0, 0.7433], ["S", "1b", "1/3", "2/3", 0.2835], ["S", "1b", "1/3", "2/3", 0.4274]]}}, "notes_on_the_results": {"notes": ["Through its 6 Se, Ta shares edges with 6 Ta. Through its 6 S, each V shares edges with 6 V.", "The strongest bonds, judged by their lengths, form layers, and the shortest contact between those is S–S at 3.62 Å.", "The magnetic order is undecided, since the lowest states are too close to rank with confidence.", "It has no gap, as the valence and conduction bands overlap, by at least 0.58 eV.", "With spin–orbit coupling it has no gap, as the valence and conduction bands, of both spins together, overlap by at least 0.80 eV. Without it there is none, as they overlap by at least 0.58 eV. The two overlaps come from different k-points, so a change in them needn't all be the coupling's."]}, "run_times": {"relaxation_and_ground_state": ["The learned potential PET-OMat, first guess at the structure, which DFT may not use (9 atoms): 9 s on 4 vCPUs (AMD EPYC).", "r²SCAN+rVV10 single point, 2 runs (9 atoms): 10 s (288 k-points, light settings) and 14 s (98 k-points, spin-polarised) on 4 vCPUs (AMD EPYC).", "r²SCAN+rVV10 single point, 12 runs (spin-polarised, light settings): from 9 s (9 atoms, 288 k-points) to 87 s (36 atoms, 72 k-points) on 16 vCPUs (AMD EPYC), summing to 8.1 min.", "r²SCAN+rVV10 relaxation, 6 runs (spin-polarised): from 23 s (9 atoms, 242 k-points, 5 steps) to 70 s (18 atoms, 450 k-points, 4 steps) on 16 vCPUs (AMD EPYC), summing to 3.8 min.", "r²SCAN+rVV10 single point with band energies, 3 runs (9 atoms, 900 k-points, spin-polarised): from 29 s (bands at 27 k-points) to 35 s (bands at 172 k-points) on 16 vCPUs (AMD EPYC), summing to 96 s.", "r²SCAN+rVV10 single point with density of states (9 atoms, 144 k-points, 1,152-point k-mesh for the density of states, spin-polarised): 17 s on 16 vCPUs (AMD EPYC).", "r²SCAN+rVV10+SOC single point with density of states (9 atoms, 144 k-points, 1,152-point k-mesh for the density of states): 41 s on 16 vCPUs (AMD EPYC).", "r²SCAN+rVV10+SOC single point with band energies (9 atoms, 144 k-points, bands at 16 k-points): 22 s on 16 vCPUs (AMD EPYC).", "Together these used 4.0 vCPU-hours."]}}